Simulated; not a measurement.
{"formula": "La2CoIr4As3", "space_group": "P-4m2", "property": "Mössbauer parameters", "of": {"nucleus": "193Ir"}, "method": {"name": "r²SCAN", "program": "dft", "known_error": "These runs use the DFT code's usual PAW data, as the ground state did."}, "notes": ["The hyperfine field rests on the calculated magnetic order, leaves out its orbital and dipolar parts, which can be as large, and isn't given as a value. It has hardly been tested at this nucleus, and may be several times off.", "Spin–orbit coupling is left out, which can move the gradients at and beside Ir. In our tests it moved some heavy elements' by next to nothing, and Bi's in Bi₂Se₃ by over half.", "The gradients are those of the magnetic state, whose order, uneven filling of the orbitals or slight distortion can give a site a gradient or an asymmetry that the structure's symmetry forbids.", "The gradient at Ir depends on how its open d shell is filled, which spin–orbit coupling, left out here, can change. In our tests on four salts of Fe with nearly degenerate d orbitals, the splittings were mostly 1.6 to 3 times too large.", "The remaining notes are on the crystal's structure and ground state.", "r²SCAN puts the magnetic metals Cr, Fe and Co too low in energy beside many of their compounds, so one that has been made can seem unstable, most of all where that element is among its competing phases.", "r²SCAN can give a metal moments that are too large, or that the real one lacks, and can choose the wrong order."], "caution": "The crystal's structure or ground state is in some doubt; see the notes after the results.", "structure": {"cell": {"a": 4.224, "c": 10.245}, "sites": [["La", "2g", 0, 0.5, 0.245], ["Co", "1a", 0, 0, 0], ["Ir", "1c", 0.5, 0.5, 0.5], ["Ir", "1d", 0, 0, 0.5], ["Ir", "2g", 0, 0.5, 0.876], ["As", "1b", 0.5, 0.5, 0], ["As", "2g", 0, 0.5, 0.6377]], "relaxed_in": "r²SCAN", "starting_structure": "a calculated one from the Alexandria database"}, "values": {"sites": {"Ir1": {"isomer_shift_mm_per_s": -1.2, "quadrupole_splitting_mm_per_s": -2.52, "Vzz_1e21_V_per_m2": -16.3, "asymmetry": 0, "Vzz_axis": "along c", "contact_hyperfine_field_T": null}, "Ir2": {"isomer_shift_mm_per_s": -1.27, "quadrupole_splitting_mm_per_s": -1.93, "Vzz_1e21_V_per_m2": -12.5, "asymmetry": 0, "Vzz_axis": "along c", "contact_hyperfine_field_T": null}, "Ir3": {"isomer_shift_mm_per_s": 0.42, "quadrupole_splitting_mm_per_s": 3.25, "Vzz_1e21_V_per_m2": 19.2, "asymmetry": 0.78, "Vzz_axis": "at right angles to c", "contact_hyperfine_field_T": null}}, "mean_isomer_shift_mm_per_s": -0.41}, "ground_state": {"method": "r²SCAN", "program": "dft", "energy_above_hull_meV_per_atom": 34, "magnetic_order": "ferromagnetic", "kind_of_order_is_decided_in_this_method": false}, "notes_on_the_results": {"notes": ["The parameters are for atoms at rest. Velocities are for the γ ray of 73 keV. The splitting has the sign of eQVzz, for the ground level's tabulated quadrupole moment Q of +751 mb (Stone, IAEA, INDC(NDS)-0833, 2021). A site's number counts its element's sites in the structure's order.", "At Ir1 the calculation gives a contact hyperfine field of −2.7 T, counted as positive along the crystal's net spin moment.", "At Ir2 the calculation gives a contact hyperfine field of +9.2 T, counted as positive along the crystal's net spin moment.", "At Ir3 the calculation gives a contact hyperfine field of +7.1 T, counted as positive along the crystal's net spin moment.", "By Löwdin's projections in the DFT code, Ir1's d orbitals hold 8.08 electrons, and dxy + dx²−y² − (dxz + dyz)/2 − dz² is −0.20, with z along the axis of Vzz; Ir2's d orbitals hold 8.08 electrons, and dxy + dx²−y² − (dxz + dyz)/2 − dz² is −0.14, with z along the axis of Vzz; Ir3's d orbitals hold 8.15 electrons, and dxy + dx²−y² − (dxz + dyz)/2 − dz² is −0.04, with z along the axis of Vzz. These counts move charge from anions to cations, so they compare only between sites with like neighbours, and to about 0.03 electron. A positive imbalance makes Vzz more positive, but uneven p orbitals, which aren't counted, often outweigh it.", "The isomer shift is against Ir metal, from the density at the nucleus by a straight line that is fitted to the measured shifts of 7 sites. So few sites make the known error itself unsure, and five of them are complex ions, which we calculated in salts of our own choice.", "The remaining notes are on the crystal's structure and ground state.", "The magnetic order is undecided, since the lowest states are too close to rank with confidence."]}, "run_times": {"this_property": ["r²SCAN single point with electric field gradients (10 atoms, 2,250 k-points, spin-polarised): 1.7 min on 16 vCPUs (AMD EPYC).", "r²SCAN single point with electric field gradients on a coarser k-mesh as a check (10 atoms, 1,024 k-points, spin-polarised): 5.7 min on 4 vCPUs (Intel Xeon).", "r²SCAN single point (10 atoms, 576 k-points, spin-polarised): 53 s on 16 vCPUs (AMD EPYC).", "Together these used 63 vCPU-minutes."]}}